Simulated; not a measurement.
{"formula": "SiC", "crystal": "4H-SiC", "space_group": "P6_3mc", "property": "how much a point defect lowers the lattice thermal conductivity", "of": {"defect": "La on C's site", "site": "2b (0.3333, 0.6667, 0.4381)", "charge": 2, "unpaired_electrons": 1, "guest's_distance_from_that_site_in_r²SCAN_Å": 0.65, "masses_amu": {"La": 138.9, "C": 12.0}, "1e20_per_cm3_as_percent_of_the_atoms": 0.1}, "series": ["Defects on C's site in 4H-SiC, at a charge of +2, as scatterers of heat", "La on C's site in 4H-SiC, at each charge, as a scatterer of heat", "La on C's site in different crystals, at a charge of +2, as a scatterer of heat"], "method": {"programs": "VASP 6.6.1 for the forces, phono3py 4.13 for three-phonon scattering and the Boltzmann equation, FourPhonon 1.3 for four-phonon scattering, and our own scripts for the sum over the three lowest branches, isotope scattering (by Tamura's formula), relaxations, force constants and T-matrix", "steps": ["The defect's spin and starting structure were taken from a separate search of ours in VASP, among several structures. By that search's energies in r²SCAN, set against HSE06's band edges, this is its stable charge for Fermi levels from 0.99 to 1.78 eV above the valence-band top, in a gap of 3.14 eV.", "It was relaxed in r²SCAN in supercells of 72 and 256 sites, and from r²SCAN's structure in HSE06 and in PBEsol in 72, each at that method's own lattice constants, in a uniform background charge, with its spin held. Since one k-point can distort a defect in the small supercell, r²SCAN relaxed it there with 3 symmetric ones, and the force that one alone then leaves was taken out of the other two methods' relaxations. Its distances and stretching constants are given for the large supercell in r²SCAN, and for the small one in the other two. ", "In each of those, force constants were calculated for the guest and its first neighbours, and for any far-moved or spin-bearing atoms and their neighbours, by moves of ±0.02 Å, with symmetry used for equivalent atoms. In r²SCAN's small supercell that was done for the nearest 19 atoms, out to about the second neighbours, and every method takes the outer ones' part from there. HSE06 and PBEsol take the change from the small supercell to the large one from r²SCAN. Further out, to about 8 Å, the change in the force constants comes from the defect's strain and the pure crystal's third-order constants.", "Each phonon's rate of scattering is the T-matrix's, which holds to all orders for one defect in an endless crystal (after Mingo and others, 2010). It's averaged over the defect's orientations, multiplied by the concentration, and added to the phonon's other rates. A rate that is given for a frequency is a weighted mean over the phonons within about 12% of it, each scaled to it as the fourth power (or within about 20% and as the square, for the pure crystal's). So near a sharp resonance it can be far from the rate at that very frequency. Mass and bonds interfere, so their separate parts don't add up to the whole. A resonance here is a frequency at which one scattering channel's phase shift rises through an odd multiple of π/2, where that channel scatters as strongly as it can. It may be sharp or very broad, and is counted only if the shift goes on by at least 0.1π before it falls back. The shifts are found with the crystal's spectrum smoothed over about 0.2% of its highest frequency, so a resonance that needs a sharper feature of that spectrum, such as a flat band's edge, isn't counted. In 200 tests on coarser grids of frequencies and wavevectors, 96% gave the same result within 3%. In the others the lowest resonance moved by up to 60%, or was found on only one grid.", "The pure crystal was relaxed in each method, at 0 K and with no thermal expansion. HSE06's was relaxed in r²SCAN with the hybrid's change in the forces and stress added, as found in a supercell of 72 atoms.", "Its harmonic force constants come from moving each atom by ±0.02 Å, in r²SCAN in a supercell of 256 atoms. HSE06's and PBEsol's are those, plus the method's own difference from r²SCAN in 72 atoms. Each supercell has one k-point, away from Γ, and a cutoff of 420 eV. The dipoles' long-range part has VASP's Born charges in PBEsol, and the electronic permittivity in r²SCAN from our DFT code. It's multiplied by 1.02 in HSE06 and 0.92 in PBEsol, as fitted to their distant force constants.", "Its third- and fourth-order constants were fitted to the forces in small, randomly shaken supercells, in r²SCAN and in PBEsol. HSE06 has no fit of its own. It takes r²SCAN's, with the third order multiplied by 1.03, the ratio of the two methods' cubic forces in one shaken supercell.", "The conductivity is the lattice's alone, with three-phonon, four-phonon and natural isotope scattering, and is a mean over directions unless one is named. Relaxation times were summed over a mesh of 3,703 wavevectors, except in the three lowest branches, which our own script summed over 6,000 distinct ones that crowd towards Γ. There the three- and four-phonon rates are interpolated, with the three-phonon ones near Γ calculated on meshes two and four times as fine. For longer waves than were calculated, both are taken to fall as the square of the frequency. What the full solution of the Boltzmann equation adds to the relaxation times' result was taken from a mesh of 1,125 wavevectors, and the tunnelling between branches was added."], "known_error": "This method missed our pass mark against measurements at 300 K. For 11 impurities that give few free carriers, r²SCAN's added thermal resistivity is typically off by a factor of 1.6, either way, where the mark was 1.5. The worst three are off by 2.5 to 3, and the conductivity itself typically by 22%. Of 21 pairs of their samples that differ clearly, 15 are in the right order. A twelfth impurity gave no result. It's much worse for dopants that give free carriers. For five in Si, 3C-SiC and GaN, the measured added resistivity is typically four times r²SCAN's, and can be far more, probably because the carriers' own scattering is left out. So these values aren't those of a crystal with that many free carriers. The change in the force constants is cut off beyond the nearest atoms, in every method alike. Against r²SCAN's own forces for a frozen sound wave, on ten dopants, that put the bonds' part of the scattering off by about 10% in the middle of the acoustic band, and by a typical factor of 1.5 (2.7 at worst) at the lowest frequencies tested, either way. Against published calculations of 12 defects, r²SCAN's added resistivity is within 40% for nine. For three shallow dopants it's about two to four times smaller than theirs, which we haven't explained."}, "results": {"r²SCAN": {"mean_conductivity_at_300_K_without_free_carriers_W_per_m_K": {"pure": 412, "1e17 per cm³": 407, "1e18 per cm³": 375, "1e19 per cm³": 267, "1e20 per cm³": 105, "1e21 per cm³": 29.1}, "defects_per_cm3_that_lower_it_by": {"a tenth": 1.2e+18, "half": 2.3e+19}, "with_1e20_defects_per_cm3": {"fall_at_300_K_percent": 74, "added_thermal_resistivity_at_300_K_m_K_per_kW": 7.1, "conductivity_at_300_K_with_part_of_the_scattering_W_per_m_K": {"the change of mass alone": 137, "the change of the bonds alone": 178}, "other_conductivities_W_per_m_K": {"across c, at 300 K": {"pure": 438, "with_defects": 109}, "along c, at 300 K": {"pure": 360, "with_defects": 98.5}, "at 200 K": {"pure": 898, "with_defects": 149}, "at 400 K": {"pure": 260, "with_defects": 86.0}, "at 600 K": {"pure": 150, "with_defects": 65.7}, "with boundaries that limit free paths to 20 nm, at 300 K": {"pure": 32.1, "with_defects": 21.2}, "with boundaries that limit free paths to 100 nm, at 300 K": {"pure": 93.8, "with_defects": 39.7}, "with boundaries that limit free paths to 1000 nm, at 300 K": {"pure": 233, "with_defects": 58.9}}, "below_which_half_of_the_heat_is_carried_by_relaxation_times_at_300_K": {"frequency_THz": {"pure": 5.1}, "free_path_nm": {"pure": 700}}, "mean_scattering_rates_of_phonons_at_300_K_per_ns": {"2 THz": {"by_the_defects": 4.2, "by_their_mass_alone": 2.0, "by_their_bonds_alone": 0.44, "in_the_pure_crystal": 1.9}, "3 THz": {"by_the_defects": 350, "by_their_mass_alone": 18, "by_their_bonds_alone": 2.6, "in_the_pure_crystal": 6.6}, "4 THz": {"by_the_defects": 320, "by_their_mass_alone": 170, "by_their_bonds_alone": 11, "in_the_pure_crystal": 6.6}, "6 THz": {"by_the_defects": 77, "by_their_mass_alone": 230, "by_their_bonds_alone": 170, "in_the_pure_crystal": 22}, "8 THz": {"by_the_defects": 190, "by_their_mass_alone": 72, "by_their_bonds_alone": 230, "in_the_pure_crystal": 30}, "12 THz": {"by_the_defects": 200, "by_their_mass_alone": 77, "by_their_bonds_alone": 180, "in_the_pure_crystal": 100}}}, "lowest_resonance": {"frequency_THz": 3.2}, "the_guest's_neighbours": [{"to": "1 Si", "distance_Å": 2.59, "stretching_constant_eV_per_Å2": 9.3}, {"to": "2 C", "distance_Å": 2.66, "stretching_constant_eV_per_Å2": 2.5}, {"to": "2 Si", "distance_Å": 2.68, "stretching_constant_eV_per_Å2": 7.7}, {"to": "1 Si", "distance_Å": 2.72, "stretching_constant_eV_per_Å2": 10.1}, {"to": "2 C", "distance_Å": 2.74, "stretching_constant_eV_per_Å2": 1.5}], "C's_neighbours_in_the_pure_crystal": [{"to": "3 Si", "distance_Å": 1.88, "stretching_constant_eV_per_Å2": 10.3}, {"to": "1 Si", "distance_Å": 1.89, "stretching_constant_eV_per_Å2": 9.6}], "principal_stiffnesses_against_moving_that_atom_alone_eV_per_Å2": {"La": [13.8, 15.7, 18.0], "C in the pure crystal": [25.0, 25.5, 25.5]}}, "HSE06": {"mean_conductivity_at_300_K_without_free_carriers_W_per_m_K": {"pure": 454, "1e17 per cm³": 447, "1e18 per cm³": 409, "1e19 per cm³": 285, "1e20 per cm³": 109, "1e21 per cm³": 30.1}, "defects_per_cm3_that_lower_it_by": {"a tenth": 1e+18, "half": 2e+19}, "with_1e20_defects_per_cm3": {"fall_at_300_K_percent": 76, "added_thermal_resistivity_at_300_K_m_K_per_kW": 7.0, "conductivity_at_300_K_with_part_of_the_scattering_W_per_m_K": {"the change of mass alone": 143, "the change of the bonds alone": 188}, "other_conductivities_W_per_m_K": {"across c, at 300 K": {"pure": 482, "with_defects": 113}, "along c, at 300 K": {"pure": 396, "with_defects": 102}, "at 200 K": {"pure": 973, "with_defects": 152}, "at 400 K": {"pure": 287, "with_defects": 89.7}, "at 600 K": {"pure": 165, "with_defects": 69.0}, "with boundaries that limit free paths to 20 nm, at 300 K": {"pure": 33.0, "with_defects": 21.7}, "with boundaries that limit free paths to 100 nm, at 300 K": {"pure": 98.2, "with_defects": 40.6}, "with boundaries that limit free paths to 1000 nm, at 300 K": {"pure": 251, "with_defects": 60.2}}, "below_which_half_of_the_heat_is_carried_by_relaxation_times_at_300_K": {"frequency_THz": {"pure": 5.1}, "free_path_nm": {"pure": 820}}, "mean_scattering_rates_of_phonons_at_300_K_per_ns": {"2 THz": {"by_the_defects": 4.2, "by_their_mass_alone": 2.0, "by_their_bonds_alone": 0.44, "in_the_pure_crystal": 1.8}, "3 THz": {"by_the_defects": 340, "by_their_mass_alone": 18, "by_their_bonds_alone": 2.6, "in_the_pure_crystal": 6.0}, "4 THz": {"by_the_defects": 330, "by_their_mass_alone": 170, "by_their_bonds_alone": 11, "in_the_pure_crystal": 5.9}, "6 THz": {"by_the_defects": 78, "by_their_mass_alone": 220, "by_their_bonds_alone": 170, "in_the_pure_crystal": 20}, "8 THz": {"by_the_defects": 190, "by_their_mass_alone": 73, "by_their_bonds_alone": 230, "in_the_pure_crystal": 30}, "12 THz": {"by_the_defects": 200, "by_their_mass_alone": 77, "by_their_bonds_alone": 180, "in_the_pure_crystal": 91}}}, "lowest_resonance": {"frequency_THz": 3.2}, "the_guest's_neighbours": [{"to": "1 Si", "distance_Å": 2.58, "stretching_constant_eV_per_Å2": 10.2}, {"to": "2 C", "distance_Å": 2.64, "stretching_constant_eV_per_Å2": 2.6}, {"to": "2 Si", "distance_Å": 2.66, "stretching_constant_eV_per_Å2": 8.8}, {"to": "1 Si", "distance_Å": 2.71, "stretching_constant_eV_per_Å2": 11.0}, {"to": "2 C", "distance_Å": 2.72, "stretching_constant_eV_per_Å2": 1.5}], "C's_neighbours_in_the_pure_crystal": [{"to": "3 Si", "distance_Å": 1.88, "stretching_constant_eV_per_Å2": 10.8}, {"to": "1 Si", "distance_Å": 1.89, "stretching_constant_eV_per_Å2": 10.1}], "principal_stiffnesses_against_moving_that_atom_alone_eV_per_Å2": {"La": [14.5, 16.0, 18.7], "C in the pure crystal": [25.8, 26.3, 26.3]}}, "PBEsol": {"mean_conductivity_at_300_K_without_free_carriers_W_per_m_K": {"pure": 415, "1e17 per cm³": 409, "1e18 per cm³": 374, "1e19 per cm³": 252, "1e20 per cm³": 92.4, "1e21 per cm³": 25.5}, "defects_per_cm3_that_lower_it_by": {"a tenth": 1e+18, "half": 1.8e+19}, "with_1e20_defects_per_cm3": {"fall_at_300_K_percent": 78, "added_thermal_resistivity_at_300_K_m_K_per_kW": 8.4, "conductivity_at_300_K_with_part_of_the_scattering_W_per_m_K": {"the change of mass alone": 132, "the change of the bonds alone": 138}, "other_conductivities_W_per_m_K": {"across c, at 300 K": {"pure": 440, "with_defects": 95.7}, "along c, at 300 K": {"pure": 363, "with_defects": 85.9}, "at 200 K": {"pure": 888, "with_defects": 126}, "at 400 K": {"pure": 262, "with_defects": 76.8}, "at 600 K": {"pure": 151, "with_defects": 59.9}, "with boundaries that limit free paths to 20 nm, at 300 K": {"pure": 31.6, "with_defects": 20.5}, "with boundaries that limit free paths to 100 nm, at 300 K": {"pure": 92.0, "with_defects": 37.5}, "with boundaries that limit free paths to 1000 nm, at 300 K": {"pure": 230, "with_defects": 53.6}}, "below_which_half_of_the_heat_is_carried_by_relaxation_times_at_300_K": {"frequency_THz": {"pure": 4.9}, "free_path_nm": {"pure": 850}}, "mean_scattering_rates_of_phonons_at_300_K_per_ns": {"2 THz": {"by_the_defects": 14, "by_their_mass_alone": 2.4, "by_their_bonds_alone": 1.1, "in_the_pure_crystal": 2.2}, "3 THz": {"by_the_defects": 380, "by_their_mass_alone": 23, "by_their_bonds_alone": 8.4, "in_the_pure_crystal": 6.0}, "4 THz": {"by_the_defects": 150, "by_their_mass_alone": 250, "by_their_bonds_alone": 58, "in_the_pure_crystal": 5.8}, "6 THz": {"by_the_defects": 100, "by_their_mass_alone": 160, "by_their_bonds_alone": 180, "in_the_pure_crystal": 23}, "8 THz": {"by_the_defects": 200, "by_their_mass_alone": 67, "by_their_bonds_alone": 210, "in_the_pure_crystal": 35}, "12 THz": {"by_the_defects": 200, "by_their_mass_alone": 85, "by_their_bonds_alone": 180, "in_the_pure_crystal": 100}}}, "lowest_resonance": {"frequency_THz": 2.5}, "the_guest's_neighbours": [{"to": "1 Si", "distance_Å": 2.58, "stretching_constant_eV_per_Å2": 9.7}, {"to": "1 C", "distance_Å": 2.64, "stretching_constant_eV_per_Å2": 2.8}, {"to": "1 C", "distance_Å": 2.65, "stretching_constant_eV_per_Å2": 2.5}, {"to": "1 Si", "distance_Å": 2.66, "stretching_constant_eV_per_Å2": 8.1}, {"to": "1 Si", "distance_Å": 2.67, "stretching_constant_eV_per_Å2": 8.1}, {"to": "1 C", "distance_Å": 2.7, "stretching_constant_eV_per_Å2": 1.7}, {"to": "1 Si", "distance_Å": 2.72, "stretching_constant_eV_per_Å2": 9.9}, {"to": "1 C", "distance_Å": 2.73, "stretching_constant_eV_per_Å2": 1.2}], "C's_neighbours_in_the_pure_crystal": [{"to": "3 Si", "distance_Å": 1.88, "stretching_constant_eV_per_Å2": 10.4}, {"to": "1 Si", "distance_Å": 1.9, "stretching_constant_eV_per_Å2": 9.7}], "principal_stiffnesses_against_moving_that_atom_alone_eV_per_Å2": {"La": [12.0, 14.7, 16.7], "C in the pure crystal": [23.9, 24.5, 24.5]}}}, "agreement": "At 300 K, 1e20 of these defects per cm³ lower the mean conductivity by 74% in r²SCAN, 76% in HSE06 and 78% in PBEsol. So the methods roughly agree on the added resistivity, whose largest value is 1.21 times the smallest. Beside that of the C that it replaces, the guest's mean stiffness is 38% lower in r²SCAN, 37% lower in HSE06 and 40% lower in PBEsol. In r²SCAN and HSE06 the change of mass alone scatters more than that of the bonds; in PBEsol the changes of mass and of the bonds scatter about equally. The lowest resonance is at 3.2 THz in r²SCAN, 3.2 THz in HSE06 and 2.5 THz in PBEsol.", "structure": {"host": {"cell_in_Å": {"r²SCAN": {"a": 3.076, "c": 10.071}, "HSE06": {"a": 3.069, "c": 10.048}, "PBEsol": {"a": 3.079, "c": 10.08}}, "sites_in_r²SCAN": [["Si", "2a", 0.0, 0.0, 0.0], ["Si", "2b", 0.3333, 0.6667, 0.25], ["C", "2a", 0.0, 0.0, 0.1874], ["C", "2b", 0.3333, 0.6667, 0.4381]], "starting_structure": "a calculated one from the Alexandria database"}, "the_guest's_place_in_r²SCAN_as_fractions_of_the_cell": [0.126, 0.564, 0.404], "nearby_atoms_in_r²SCAN_in_Å_from_the_guest_with_x_along_a_and_y_in_the_plane_of_a_and_b": [["La", 0.0, 0.0, 0.0], ["Si", 0.53, 0.3, -2.52], ["C", -2.63, 0.26, 0.33], ["C", -1.09, -2.41, 0.33], ["Si", 0.5, -2.29, 1.29], ["Si", -1.73, 1.58, 1.29], ["Si", 2.17, 1.25, 1.07], ["C", -1.09, 1.17, -2.23], ["C", 0.47, -1.54, -2.23], ["Si", -2.63, 0.26, -1.6], ["Si", -1.08, -2.42, -1.6], ["C", -1.04, 2.96, 0.31], ["C", 2.05, -2.39, 0.31], ["Si", -2.64, -1.53, 1.0], ["C", 2.08, 1.2, -2.21], ["C", 0.48, -1.49, 2.92], ["C", -1.05, 1.16, 2.92]]}, "notes": {"on all the methods": ["These values are for this defect alone, spread at random, with no clusters or precipitates. The higher concentrations may be far more than the crystal can dissolve.", "A charged defect comes with free carriers or with other defects that balance its charge, and their own scattering is left out, as is any heat that carriers conduct. For a shallow dopant, the free carriers can scatter more than the dopant does.", "The charge's pull on the ions is included only within the supercell. In 16 tests in r²SCAN, carrying it on to 11 Å by Coulomb's law typically raised the added resistivity by about 10% (from −4 to +21%), so it's probably a little low here, unless other charges screen that pull. The rates at the lowest frequencies typically rose by half, and at most nearly threefold, while some others fell. In 56 more tests it moved the lowest resonance by over 10% in about a tenth, and at most by a factor of two.", "Scattering by the defect's spin, or by its hopping between equivalent distortions, is left out.", "In r²SCAN the guest has moved 0.7 Å off the site of the C that it replaces, so it isn't a plain substitution.", "Spin–orbit coupling is left out.", "In r²SCAN, the added resistivity at 1e20 per cm³ changes by 5% without the finest mesh of wavevectors, by relaxation times, and by 2.1% if the second neighbours' own force constants come from the strain alone.", "In the small supercell, one k-point leaves a force of up to 0.26 eV/Å in r²SCAN on the structure that was relaxed with several. So the defect feels its periodic images strongly there, and the other methods' differences from r²SCAN are less sure.", "The pure crystal's own force constants and scattering rates were calculated once beforehand, in 392 core-hours, which the runs below leave out.", "VASP prints its BRMIX warning once in a charged cell's first, rough run, since that starts from neutral atoms' density. That one is harmless."], "on PBEsol": ["Its highest filled level lies only 0.38 eV below the lowest empty one of that spin. The force constants are sensitive to that gap, and phonons may also scatter by exciting the electrons, which is left out."]}, "run_times": ["r²SCAN relaxation in VASP, 3 runs (72 to 256 atoms): 1,277 to 3,772 s each on 32 vCPUs (AMD EPYC).", "r²SCAN relaxation in VASP (72 atoms): 125 s on 16 vCPUs (AMD EPYC).", "r²SCAN force constants in VASP, 4 runs (72 atoms): 2,124 to 3,098 s each on 16 vCPUs (AMD EPYC, Intel Xeon).", "the change in the force constants, and the supercell's stability, 4 runs: 1 to 2 s each on 4 vCPUs (AMD EPYC).", "r²SCAN force constants in VASP, 14 runs (256 atoms): 5,055 to 21,894 s each on 32 vCPUs (AMD EPYC, Intel Xeon).", "the T-matrix, and the Boltzmann equation in phono3py, 3 runs: 296 to 346 s each on 16 vCPUs (AMD EPYC).", "the scattering's phase shifts, for any resonances, 3 runs: 77 to 80 s each on 16 vCPUs (AMD EPYC, Intel Xeon).", "HSE06 relaxation in VASP (72 atoms): 779 s on 16 vCPUs (AMD EPYC).", "HSE06 single point, with the orbitals' phases, in VASP (72 atoms): 338 s on 16 vCPUs (Intel Xeon).", "HSE06 force constants in VASP, 7 runs (72 atoms): 1,990 to 6,886 s each on 16 vCPUs (AMD EPYC, Intel Xeon).", "PBEsol relaxation in VASP (72 atoms): 248 s on 16 vCPUs (AMD EPYC).", "PBEsol force constants in VASP, 2 runs (72 atoms): 284 to 3,252 s each on 16 vCPUs (AMD EPYC)."]}